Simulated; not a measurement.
{"formula": "AgIn(SO4)2", "space_group": "R-3", "property": "electric field gradients and quadrupole couplings", "method": {"name": "r²SCAN", "program": "dft", "known_error": "In our tests on 74 crystals, 83 quadrupole couplings of various elements lay typically 10% from the measured ones, and within 25% four times in five, though small ones can be far off."}, "notes": ["The gradients are for atoms at rest. Vzz is the tensor's principal value of largest size. A coupling is the size of eQVzz/h, for the isotope's tabulated quadrupole moment Q (Stone, IAEA, INDC(NDS)-0833, 2021). A site's number counts its element's sites in the structure's order.", "Spin–orbit coupling is left out, which can move the gradients at and beside In. In our tests it moved some heavy elements' by next to nothing, and Bi's in Bi₂Se₃ by over half.", "The remaining notes are on the crystal's structure and ground state.", "r²SCAN puts Cu's and Ag's filled d levels too high, so such a compound's gap is typically 0.8 to 1.5 eV too narrow, and can close."], "structure": {"cell": {"a": 4.848, "c": 21.755}, "sites": [["Ag", "3a", 0, 0, 0], ["In", "3b", 0, 0, 0.5], ["S", "6c", 0, 0, 0.2496], ["O", "6c", 0, 0, 0.3162], ["O", "18f", 0.0045, 0.291, 0.2258]], "relaxed_in": "r²SCAN", "starting_structure": "a calculated one from the Alexandria database"}, "values": {"sites": {"Ag": {"Vzz_1e21_V_per_m2": 2.33, "asymmetry": 0.0}, "In": {"Vzz_1e21_V_per_m2": -2.29, "asymmetry": 0.0, "Vzz_axis": "along c", "isotope": "115In", "quadrupole_coupling_size_MHz": 42.8, "highest_NQR_line_MHz": 7.13}, "S": {"Vzz_1e21_V_per_m2": -3.34, "asymmetry": 0.0, "isotope": "33S", "quadrupole_coupling_size_MHz": 5.61, "highest_NQR_line_MHz": 2.81}, "O1": {"Vzz_1e21_V_per_m2": 12.3, "asymmetry": 0.0, "isotope": "17O", "quadrupole_coupling_size_MHz": 7.59, "highest_NQR_line_MHz": 2.28}, "O2": {"Vzz_1e21_V_per_m2": 14.5, "asymmetry": 0.33, "isotope": "17O", "quadrupole_coupling_size_MHz": 8.96, "highest_NQR_line_MHz": 2.63}}}, "ground_state": {"method": "r²SCAN", "program": "dft", "energy_above_hull_meV_per_atom": 14, "magnetic_order": "none"}, "notes_on_the_results": {"notes": ["By Löwdin's projections, In's p orbital along the axis of Vzz holds 0.38 electrons, and the two across it 0.36 each on average. These counts move charge from anions to cations, so they compare only between sites with like neighbours, and to about 0.03 electron. In our tests an imbalance of under 0.2 electron followed the gradient poorly."]}, "run_times": {"this_property": ["r²SCAN single point with electric field gradients (12 atoms, 256 k-points): 6 s on 4 vCPUs (AMD EPYC).", "r²SCAN single point (12 atoms, 256 k-points): 13 s on 4 vCPUs (AMD EPYC).", "Together these used 76 vCPU-seconds."]}}